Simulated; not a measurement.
{"material": "Co on CdSe(000-1)", "family": "semiconductors under one contact", "design": {"semiconductor": "CdSe", "face": "(000-1)", "contact": "Co"}, "name": "Co on CdSe(000-1)", "semiconductor": "CdSe", "semiconductor_face": "(000-1)", "contact": "Co", "contact_structure": "hcp", "contact_space_group": "P6_3/mmc", "spin": "collinear, started from parallel moments", "terminating_element": null, "segregated_element": null, "method": "Periodic cells of alternating semiconductor and contact, each with two interfaces and its own orientation of the contact, which takes the strain. The learned potential PET-MAD chose each cell's endings and arrangement. Our DFT code then relaxed all but the semiconductor's middle in r²SCAN (PAW, 480 eV). A barrier joins r²SCAN's Fermi level to the bulk's HSE06 band edges through the electrostatic potential in that middle, with spin–orbit coupling in the valence edge. It is the named face's, and the interface energy is the mean of that face's and the opposite one's. The interface energy is against the bulk semiconductor and the strained contact, whose strain energy is r²SCAN's, at the chemical potentials given, which are in the middle of any range that is left free, and against the pure element for any added atoms. What any stress in that crystal adds to their difference is taken out. The comparison with measurements doesn't test that strain energy. The interface energy with no reservoir has each cell at the potentials that favour it least, of those that the two crystals allow. A relaxation has settled once its forces are under 0.12 eV/Å and the next step promises under 0.03 eV, or once they are under 0.35 eV/Å and two steps have gained under 0.03 eV.", "check_against_measurements": {"summary": "The calculated electron barriers were compared with 84 published values, for cleanly laid metals and a few silicides on 16 semiconductors, and their difference between two semiconductors under one contact was 0.42 eV off (root mean square), or 0.38 eV without two partly finished cases. Diamond, SiC, GaN and ZnO were then set aside, as their barriers had been 0.6 to 1.2 eV off in separate checks of changing the contact, and on the other eleven it was 0.30 eV off, against 0.58 eV for predicting none, with barriers that were 0.16 eV too low on average, and nearly 0.4 eV on ZnS, ZnTe and CdTe. The difference between two contacts on one III–V crystal was worse than predicting none, and so was that between two nitrides or other such compounds on Si or Ge. On Ge, counting a later comparison, six of the seven contacts that were calculated under 0.35 eV measure 0.49 to 0.60. The ordered alloys, InAs, GaSb, AlSb, AlP, BP, BAs, BeTe, CdSe, the polar faces of CdS, compound contacts on any of these but Si and Ge, hole barriers, interface energies and the effect of changing the face are unchecked.", "properties": {"electron barrier": {"bar": "missed, with an error in a change of 0.42 eV, against a bar of 0.40 and 1.50 for predicting no change, once two partly finished cases are counted", "least_change_taken_as_resolved": "0.45 eV"}}, "failed": {"a barrier's change between two contacts on one III–V crystal": "an error in a change of 0.22 eV, against a bar of 0.40 and 0.17 for predicting no change", "a barrier's change between two nitrides or other such compounds on Si or Ge": "an error in a change of 0.36 eV, against a bar of 0.40 and 0.26 for predicting no change"}}, "notes": ["on this polar face the barrier is rough, as the potential's slope in the semiconductor's middle is followed in a straight line to the face", "every interface is clean and at 0 K; the search lets the outer 3 to 4 Å of each crystal mix, which for a reactive metal can take up most or all of the contact, as that may be only 11 Å thick", "the search is short and can miss the lowest arrangement, and the barriers have no image lowering or band bending", "the k-mesh is shifted to leave out the zone's centre, so states at a band's very edge aren't sampled; a negative barrier means that the Fermi level lies in the band, and its size is rough", "VASP supplied the band edges' small steps from the k-mesh to the true extrema, and the spin–orbit shift", "the search could add or remove outer atoms, so the element that meets the contact needn't be the one that usually ends this face"], "caution": "Some of these results are doubtful; see the notes after them.", "electron_barrier_eV": 0.13, "hole_barrier_eV": 1.29, "hse06_band_gap_eV": 1.41, "interface_energy_J_per_m2": 1.28, "interface_energy_with_no_reservoir_J_per_m2": 1.74, "values_are": "means over the cells", "cells_without_a_result": 0, "barrier_standard_error_eV": 0.25, "barrier_standard_error_is": "from these cells' scatter", "chemical_potentials_against_the_elements_eV": {"Cd": -0.76, "Se": -0.76, "Co": 0.0}, "cells": [{"contact_face": "(0001)", "contact_strains_percent": [1.6, 1.6], "area_angstrom2": 49.1, "formula": "Cd21Co72Se24", "electron_barrier_eV": -0.12, "hole_barrier_eV": 1.54, "interface_energy_J_per_m2": 1.23, "rough_electron_barrier_at_the_opposite_face_eV": 0.1, "k_mesh": [4, 4, 1], "largest_force_eV_per_angstrom": 0.094, "relaxation_settled": true, "thickest_mixed_layer_angstrom": 0.0, "contact_atoms": 72, "contact_atoms_over_3.6_angstrom_from_the_semiconductors": 54, "structure_from_the_learned_potential": {"lattice_angstrom": [[6.519, 3.764, 0.0], [-6.519, 3.764, 0.0], [-4.746, 0.994, 41.207]], "species": ["Co", "Co", "Co", "Co", "Co", "Co", "Co", "Co", "Co", "Co", "Co", "Co", "Co", "Co", "Co", "Co", "Co", "Co", "Se", "Se", "Se", "Se", "Cd", "Cd", "Cd", "Se", "Se", "Se", "Cd", "Cd", "Cd", "Se", "Se", "Se", "Cd", "Cd", "Cd", "Se", "Se", "Se", "Cd", "Cd", "Cd", "Se", "Se", "Se", "Cd", "Cd", "Cd", "Se", "Se", "Se", "Cd", "Cd", "Cd", "Se", "Se", "Se", "Cd", "Cd", "Cd", "Se", "Se", "Co", "Co", "Co", "Co", "Co", "Co", "Co", "Co", "Co", "Co", "Co", "Co", "Co", "Co", "Co", "Co", "Co", "Co", "Co", "Co", "Co", "Co", "Co", "Co", "Co", "Co", "Co", "Co", "Co", "Co", "Co", "Co", "Co", "Co", "Co", "Co", "Co", "Co", "Co", "Co", "Co", "Co", "Co", "Co", "Co", "Co", "Co", "Co", "Co", "Co", "Co", "Co", "Co", "Co"], "cartesian_positions_angstrom": [[-4.684, 2.774, -15.63], [1.799, 1.511, -15.599], [-0.388, 0.248, -15.57], [1.815, 4.028, -15.571], [-0.37, 2.77, -15.557], [-0.376, 5.256, -15.557], [-2.51, 4.021, -15.54], [4.008, 2.759, -15.51], [-2.499, 1.527, -15.506], [0.418, 6.508, -13.757], [-4.067, 4.023, -13.747], [2.504, 5.315, -13.701], [0.376, 1.472, -13.695], [2.505, 2.748, -13.656], [0.395, 4.002, -13.625], [-1.786, 5.279, -13.477], [-1.78, 2.766, -13.455], [4.694, 4.02, -13.436], [-2.894, 4.027, -11.889], [2.956, 4.103, -11.89], [-0.108, 2.632, -11.856], [-0.668, 6.566, -11.856], [-0.013, -0.002, -9.355], [2.2, 3.77, -9.265], [-2.168, 3.781, -9.251], [2.134, 1.261, -8.462], [-2.143, 1.276, -8.431], [0.022, 5.012, -8.444], [2.173, 1.255, -5.757], [-2.173, 1.255, -5.757], [0.0, 5.018, -5.757], [-2.173, 3.764, -4.877], [0.0, 0.0, -4.877], [2.173, 3.764, -4.877], [-2.173, 3.764, -2.212], [0.0, 0.0, -2.212], [2.173, 3.764, -2.212], [2.173, 1.255, -1.332], [-2.173, 1.255, -1.332], [0.0, 5.018, -1.332], [2.173, 1.255, 1.332], [-2.173, 1.255, 1.332], [0.0, 5.018, 1.332], [-2.173, 3.764, 2.212], [0.0, 0.0, 2.212], [2.173, 3.764, 2.212], [-2.173, 3.764, 4.877], [0.0, 0.0, 4.877], [2.173, 3.764, 4.877], [2.173, 1.255, 5.757], [-2.173, 1.255, 5.757], [0.0, 5.018, 5.757], [2.167, 1.251, 8.414], [-2.178, 1.25, 8.438], [-0.005, 5.016, 8.344], [-2.151, 3.79, 9.314], [0.006, 7.485, 9.317], [2.128, 3.77, 9.315], [1.441, 3.979, 11.86], [0.155, 6.779, 11.862], [-1.649, 4.279, 11.863], [4.33, 5.018, 12.336], [2.144, 1.252, 12.371], [3.579, 3.781, 14.119], [-2.907, 2.513, 14.118], [-0.756, 1.238, 14.125], [1.411, 2.53, 14.133], [-5.115, 3.747, 14.135], [-2.904, 5.017, 14.134], [1.38, 5.075, 14.183], [-0.786, 6.213, 14.186], [-0.687, 3.768, 14.19], [-2.19, 3.77, 16.029], [2.132, 3.774, 16.029], [6.489, 3.749, 16.031], [4.287, 2.514, 16.037], [-4.361, 2.534, 16.036], [-0.016, 2.486, 16.04], [4.314, 5.019, 16.056], [-0.031, 5.02, 16.065], [2.141, 1.255, 16.069], [-0.76, 1.248, 17.966], [-2.921, 2.51, 17.966], [3.587, 3.771, 17.967], [-5.105, 3.765, 17.966], [1.421, 5.025, 17.97], [1.422, 2.512, 17.967], [-0.763, 6.272, 17.97], [-0.751, 3.759, 17.97], [-2.927, 5.016, 17.966], [-0.03, 2.507, 19.886], [-2.203, 3.765, 19.887], [4.315, 5.019, 19.892], [2.142, 1.255, 19.89], [2.142, 6.276, 19.887], [2.14, 3.765, 19.888], [6.488, 3.763, 19.886], [-0.032, 5.019, 19.889], [4.313, 2.51, 19.887], [-0.749, 1.254, 21.807], [-2.931, 2.513, 21.807], [3.59, 3.762, 21.806], [-5.105, 3.764, 21.81], [1.411, 5.017, 21.808], [1.414, 2.507, 21.811], [-0.752, 6.273, 21.81], [-0.754, 3.763, 21.808], [-2.928, 5.017, 21.806], [-0.04, 2.513, 23.744], [-2.194, 3.769, 23.73], [4.332, 5.029, 23.704], [2.142, 1.25, 23.731], [2.122, 6.27, 23.721], [2.13, 3.759, 23.718], [6.487, 3.764, 23.744], [-0.048, 5.016, 23.748], [4.329, 2.496, 23.72]]}, "structure_relaxed_in_r2scan": {"lattice_angstrom": [[6.519, 3.764, 0.0], [-6.519, 3.764, 0.0], [-4.749, 0.926, 41.9]], "species": ["Co", "Co", "Co", "Co", "Co", "Co", "Co", "Co", "Co", "Co", "Co", "Co", "Co", "Co", "Co", "Co", "Co", "Co", "Se", "Se", "Se", "Se", "Cd", "Cd", "Cd", "Se", "Se", "Se", "Cd", "Cd", "Cd", "Se", "Se", "Se", "Cd", "Cd", "Cd", "Se", "Se", "Se", "Cd", "Cd", "Cd", "Se", "Se", "Se", "Cd", "Cd", "Cd", "Se", "Se", "Se", "Cd", "Cd", "Cd", "Se", "Se", "Se", "Cd", "Cd", "Cd", "Se", "Se", "Co", "Co", "Co", "Co", "Co", "Co", "Co", "Co", "Co", "Co", "Co", "Co", "Co", "Co", "Co", "Co", "Co", "Co", "Co", "Co", "Co", "Co", "Co", "Co", "Co", "Co", "Co", "Co", "Co", "Co", "Co", "Co", "Co", "Co", "Co", "Co", "Co", "Co", "Co", "Co", "Co", "Co", "Co", "Co", "Co", "Co", "Co", "Co", "Co", "Co", "Co", "Co", "Co", "Co"], "cartesian_positions_angstrom": [[-4.715, 2.808, -15.75], [1.78, 1.604, -15.684], [-0.418, 0.338, -15.635], [1.786, 4.07, -15.584], [-0.38, 2.868, -15.526], [-0.388, 5.305, -15.627], [-2.518, 4.082, -15.608], [3.97, 2.845, -15.536], [-2.496, 1.574, -15.558], [0.395, 6.586, -13.863], [-4.08, 4.065, -13.867], [2.528, 5.4, -13.772], [0.351, 1.558, -13.711], [2.51, 2.751, -13.625], [0.382, 4.116, -13.464], [-1.83, 5.339, -13.591], [-1.832, 2.852, -13.47], [4.707, 4.037, -13.47], [-3.154, 4.282, -11.834], [2.895, 4.279, -11.817], [-0.195, 2.542, -11.676], [-0.513, 6.401, -11.814], [0.005, 0.058, -9.361], [2.14, 3.714, -9.242], [-2.076, 3.723, -9.362], [2.2, 1.211, -8.427], [-2.169, 1.247, -8.413], [0.015, 5.043, -8.411], [2.173, 1.255, -5.757], [-2.173, 1.255, -5.757], [0.0, 5.018, -5.757], [-2.173, 3.764, -4.877], [0.0, 0.0, -4.877], [2.173, 3.764, -4.877], [-2.173, 3.764, -2.212], [0.0, 0.0, -2.212], [2.173, 3.764, -2.212], [2.173, 1.255, -1.332], [-2.173, 1.255, -1.332], [0.0, 5.018, -1.332], [2.173, 1.255, 1.332], [-2.173, 1.255, 1.332], [0.0, 5.018, 1.332], [-2.173, 3.764, 2.212], [0.0, 0.0, 2.212], [2.173, 3.764, 2.212], [-2.173, 3.764, 4.877], [0.0, 0.0, 4.877], [2.173, 3.764, 4.877], [2.173, 1.255, 5.757], [-2.173, 1.255, 5.757], [0.0, 5.018, 5.757], [2.17, 1.256, 8.447], [-2.171, 1.257, 8.463], [0.001, 5.022, 8.356], [-2.137, 3.794, 9.313], [0.005, 7.482, 9.316], [2.133, 3.784, 9.313], [1.575, 4.005, 11.919], [0.112, 6.85, 11.921], [-1.676, 4.18, 11.919], [4.361, 5.018, 12.32], [2.15, 1.254, 12.353], [3.57, 3.771, 14.269], [-2.894, 2.545, 14.266], [-0.713, 1.219, 14.272], [1.425, 2.537, 14.281], [-5.095, 3.737, 14.282], [-2.88, 5.019, 14.271], [1.387, 5.083, 14.334], [-0.769, 6.204, 14.347], [-0.664, 3.77, 14.347], [-2.177, 3.77, 16.219], [2.148, 3.777, 16.221], [6.502, 3.756, 16.224], [4.31, 2.524, 16.226], [-4.341, 2.517, 16.229], [-0.016, 2.484, 16.231], [4.332, 5.023, 16.2], [-0.015, 5.018, 16.265], [2.164, 1.257, 16.21], [-0.761, 1.251, 18.282], [-2.926, 2.51, 18.282], [3.585, 3.768, 18.283], [-5.104, 3.766, 18.284], [1.419, 5.022, 18.298], [1.419, 2.509, 18.284], [-0.764, 6.276, 18.294], [-0.761, 3.759, 18.294], [-2.932, 5.017, 18.282], [-0.025, 2.506, 20.23], [-2.2, 3.767, 20.231], [4.32, 5.02, 20.233], [2.148, 1.256, 20.231], [2.151, 6.276, 20.232], [2.146, 3.763, 20.238], [6.495, 3.764, 20.233], [-0.026, 5.018, 20.233], [4.318, 2.51, 20.229], [-0.762, 1.252, 22.289], [-2.946, 2.516, 22.284], [3.578, 3.761, 22.28], [-5.117, 3.766, 22.288], [1.4, 5.022, 22.278], [1.401, 2.501, 22.291], [-0.764, 6.275, 22.282], [-0.768, 3.761, 22.278], [-2.944, 5.018, 22.282], [-0.049, 2.522, 24.245], [-2.204, 3.774, 24.23], [4.311, 5.031, 24.202], [2.144, 1.253, 24.239], [2.126, 6.276, 24.232], [2.125, 3.765, 24.206], [6.481, 3.761, 24.247], [-0.051, 5.014, 24.23], [4.321, 2.496, 24.219]]}}, {"contact_face": "(0001)", "contact_strains_percent": [-2.4, -2.4], "area_angstrom2": 65.4, "formula": "Cd27Co104Se33", "electron_barrier_eV": 0.37, "hole_barrier_eV": 1.04, "interface_energy_J_per_m2": 1.32, "rough_electron_barrier_at_the_opposite_face_eV": -0.32, "depth_of_the_deepest_atom_whose_bonding_differs_from_the_bulks_angstrom": 3.4, "k_mesh": [4, 4, 1], "largest_force_eV_per_angstrom": 0.083, "relaxation_settled": true, "thickest_mixed_layer_angstrom": 0.0, "contact_atoms": 104, "contact_atoms_over_3.6_angstrom_from_the_semiconductors": 78, "structure_from_the_learned_potential": {"lattice_angstrom": [[8.692, 0.0, 0.0], [4.346, 7.528, 0.0], [-0.707, -1.724, 41.627]], "species": ["Co", "Co", "Co", "Co", "Co", "Co", "Co", "Co", "Co", "Co", "Co", "Co", "Co", "Co", "Co", "Co", "Co", "Co", "Co", "Co", "Co", "Co", "Co", "Co", "Co", "Co", "Se", "Se", "Se", "Se", "Se", "Cd", "Cd", "Cd", "Cd", "Se", "Se", "Se", "Se", "Cd", "Cd", "Cd", "Cd", "Se", "Se", "Se", "Se", "Cd", "Cd", "Cd", "Cd", "Se", "Se", "Se", "Se", "Cd", "Cd", "Cd", "Cd", "Se", "Se", "Se", "Se", "Cd", "Cd", "Cd", "Cd", "Se", "Se", "Se", "Se", "Cd", "Cd", "Cd", "Cd", "Se", "Se", "Se", "Se", "Cd", "Cd", "Cd", "Se", "Se", "Se", "Se", "Co", "Co", "Co", "Co", "Co", "Co", "Co", "Co", "Co", "Co", "Co", "Co", "Co", "Co", "Co", "Co", "Co", "Co", "Co", "Co", "Co", "Co", "Co", "Co", "Co", "Co", "Co", "Co", "Co", "Co", "Co", "Co", "Co", "Co", "Co", "Co", "Co", "Co", "Co", "Co", "Co", "Co", "Co", "Co", "Co", "Co", "Co", "Co", "Co", "Co", "Co", "Co", "Co", "Co", "Co", "Co", "Co", "Co", "Co", "Co", "Co", "Co", "Co", "Co", "Co", "Co", "Co", "Co", "Co", "Co", "Co", "Co", "Co", "Co", "Co", "Co", "Co", "Co"], "cartesian_positions_angstrom": [[5.507, 2.658, -15.712], [7.832, 3.228, -15.718], [3.842, 4.4, -15.706], [4.831, 0.334, -15.697], [6.188, 4.972, -15.701], [10.187, 3.808, -15.701], [4.513, 6.704, -15.695], [3.154, 2.057, -15.666], [8.542, 5.537, -15.657], [9.534, 1.476, -15.667], [7.169, 0.905, -15.682], [10.852, 6.118, -15.662], [6.847, 7.296, -15.642], [4.518, 1.705, -13.785], [9.144, 2.829, -13.822], [2.864, 3.433, -13.805], [8.186, 6.885, -13.742], [7.517, 4.586, -13.753], [5.168, 4.022, -13.763], [6.835, 2.254, -13.749], [5.841, 6.314, -13.74], [3.508, 5.74, -13.712], [8.511, 0.529, -13.756], [10.509, 7.479, -13.696], [9.848, 5.109, -13.515], [2.165, 1.182, -13.123], [6.493, 3.636, -11.953], [10.312, 3.194, -11.946], [4.015, 0.631, -11.882], [10.954, 6.232, -11.865], [5.183, 7.372, -11.853], [6.518, 3.754, -9.282], [2.13, 3.791, -9.297], [8.74, -0.024, -9.244], [8.693, 7.579, -9.246], [6.563, 1.241, -8.463], [8.666, 5.062, -8.472], [2.175, 1.296, -8.402], [4.328, 4.987, -8.465], [6.519, 1.255, -5.757], [8.692, 5.018, -5.757], [2.173, 1.255, -5.757], [4.346, 5.018, -5.757], [0.0, 0.0, -4.877], [2.173, 3.764, -4.877], [4.346, 0.0, -4.877], [6.519, 3.764, -4.877], [0.0, 0.0, -2.212], [2.173, 3.764, -2.212], [4.346, 0.0, -2.212], [6.519, 3.764, -2.212], [6.519, 1.255, -1.332], [8.692, 5.018, -1.332], [2.173, 1.255, -1.332], [4.346, 5.018, -1.332], [6.519, 1.255, 1.332], [8.692, 5.018, 1.332], [2.173, 1.255, 1.332], [4.346, 5.018, 1.332], [0.0, 0.0, 2.212], [2.173, 3.764, 2.212], [4.346, 0.0, 2.212], [6.519, 3.764, 2.212], [0.0, 0.0, 4.877], [2.173, 3.764, 4.877], [4.346, 0.0, 4.877], [6.519, 3.764, 4.877], [6.519, 1.255, 5.757], [8.692, 5.018, 5.757], [2.173, 1.255, 5.757], [4.346, 5.018, 5.757], [6.595, 1.231, 8.414], [8.691, 4.969, 8.387], [2.139, 1.135, 8.414], [4.27, 5.17, 8.396], [8.686, 0.039, 9.414], [6.441, 3.828, 9.231], [2.163, 3.691, 9.286], [8.767, 7.453, 9.331], [6.427, 4.335, 11.776], [10.645, 3.453, 11.858], [9.203, 6.975, 11.873], [6.184, 7.051, 12.33], [11.918, 6.108, 12.318], [8.156, 2.217, 12.346], [4.478, 2.282, 12.367], [4.475, 7.295, 13.895], [7.831, 3.82, 14.095], [6.168, 5.573, 14.152], [10.774, 6.713, 14.174], [9.506, 2.11, 14.18], [3.126, 2.686, 14.192], [5.472, 3.265, 14.188], [4.796, 0.919, 14.199], [3.782, 4.977, 14.205], [7.138, 1.491, 14.229], [10.132, 4.425, 14.262], [2.485, 0.369, 14.274], [8.485, 6.117, 14.259], [8.489, 1.102, 16.112], [5.145, 4.598, 16.122], [12.164, 6.342, 16.119], [7.462, 5.158, 16.121], [6.812, 2.858, 16.125], [9.141, 3.438, 16.131], [5.795, 6.912, 16.134], [6.128, 0.536, 16.142], [2.796, 4.019, 16.145], [2.132, 1.717, 16.152], [3.804, -0.039, 16.163], [9.808, 5.763, 16.16], [4.471, 2.284, 16.167], [3.8, 4.986, 18.099], [6.137, 5.563, 18.099], [8.476, 6.135, 18.114], [2.455, 0.346, 18.111], [10.825, 6.715, 18.102], [4.8, 0.929, 18.111], [3.134, 2.669, 18.109], [4.466, 7.296, 18.075], [7.147, 1.504, 18.098], [5.476, 3.243, 18.098], [9.477, 2.084, 18.098], [7.809, 3.822, 18.092], [10.148, 4.398, 18.106], [12.158, 6.331, 20.06], [5.801, 6.909, 20.062], [3.796, -0.04, 20.065], [2.125, 1.699, 20.061], [6.14, 0.539, 20.059], [4.468, 2.279, 20.065], [2.796, 4.017, 20.062], [8.479, 1.117, 20.057], [6.808, 2.855, 20.058], [5.136, 4.593, 20.058], [9.146, 3.434, 20.061], [7.474, 5.171, 20.062], [9.816, 5.751, 20.063], [3.801, 4.979, 22.022], [6.138, 5.558, 22.024], [8.477, 6.136, 22.025], [2.46, 0.345, 22.022], [10.819, 6.712, 22.021], [4.801, 0.924, 22.018], [3.128, 2.664, 22.02], [4.468, 7.295, 22.02], [7.143, 1.504, 22.018], [5.472, 3.244, 22.019], [9.481, 2.082, 22.021], [7.813, 3.822, 22.022], [10.15, 4.399, 22.02], [12.158, 6.329, 23.979], [5.804, 6.905, 24.003], [3.795, -0.04, 23.98], [2.125, 1.692, 23.974], [6.139, 0.533, 23.969], [4.467, 2.279, 23.968], [2.79, 4.022, 23.981], [8.479, 1.115, 23.979], [6.813, 2.862, 23.974], [5.139, 4.595, 23.985], [9.155, 3.434, 23.993], [7.472, 5.169, 23.986], [9.81, 5.741, 23.986]]}, "structure_relaxed_in_r2scan": {"lattice_angstrom": [[8.692, 0.0, 0.0], [4.346, 7.528, 0.0], [-0.796, -1.591, 42.476]], "species": ["Co", "Co", "Co", "Co", "Co", "Co", "Co", "Co", "Co", "Co", "Co", "Co", "Co", "Co", "Co", "Co", "Co", "Co", "Co", "Co", "Co", "Co", "Co", "Co", "Co", "Co", "Se", "Se", "Se", "Se", "Se", "Cd", "Cd", "Cd", "Cd", "Se", "Se", "Se", "Se", "Cd", "Cd", "Cd", "Cd", "Se", "Se", "Se", "Se", "Cd", "Cd", "Cd", "Cd", "Se", "Se", "Se", "Se", "Cd", "Cd", "Cd", "Cd", "Se", "Se", "Se", "Se", "Cd", "Cd", "Cd", "Cd", "Se", "Se", "Se", "Se", "Cd", "Cd", "Cd", "Cd", "Se", "Se", "Se", "Se", "Cd", "Cd", "Cd", "Se", "Se", "Se", "Se", "Co", "Co", "Co", "Co", "Co", "Co", "Co", "Co", "Co", "Co", "Co", "Co", "Co", "Co", "Co", "Co", "Co", "Co", "Co", "Co", "Co", "Co", "Co", "Co", "Co", "Co", "Co", "Co", "Co", "Co", "Co", "Co", "Co", "Co", "Co", "Co", "Co", "Co", "Co", "Co", "Co", "Co", "Co", "Co", "Co", "Co", "Co", "Co", "Co", "Co", "Co", "Co", "Co", "Co", "Co", "Co", "Co", "Co", "Co", "Co", "Co", "Co", "Co", "Co", "Co", "Co", "Co", "Co", "Co", "Co", "Co", "Co", "Co", "Co", "Co", "Co", "Co", "Co"], "cartesian_positions_angstrom": [[5.514, 2.666, -15.845], [7.859, 3.226, -15.85], [3.859, 4.417, -15.833], [4.878, 0.337, -15.83], [6.213, 4.985, -15.84], [10.201, 3.851, -15.807], [4.504, 6.702, -15.809], [3.158, 2.072, -15.805], [8.551, 5.549, -15.821], [9.566, 1.488, -15.803], [7.188, 0.914, -15.833], [10.874, 6.126, -15.655], [6.867, 7.328, -15.797], [4.511, 1.71, -13.902], [9.181, 2.851, -13.921], [2.897, 3.44, -13.883], [8.181, 6.862, -13.873], [7.538, 4.595, -13.849], [5.185, 4.014, -13.862], [6.864, 2.272, -13.866], [5.892, 6.321, -13.913], [3.57, 5.756, -13.662], [8.522, 0.582, -13.87], [10.528, 7.528, -13.727], [9.866, 5.143, -13.591], [2.16, 1.133, -13.282], [6.51, 3.604, -11.958], [10.349, 3.116, -11.895], [4.017, 0.55, -11.898], [10.934, 6.314, -11.753], [5.117, 7.211, -11.88], [6.525, 3.791, -9.286], [2.195, 3.81, -9.328], [8.702, 0.027, -9.265], [8.693, 7.541, -9.235], [6.534, 1.273, -8.437], [8.698, 5.034, -8.439], [2.176, 1.295, -8.4], [4.349, 5.028, -8.434], [6.519, 1.255, -5.757], [8.692, 5.018, -5.757], [2.173, 1.255, -5.757], [4.346, 5.018, -5.757], [0.0, 0.0, -4.877], [2.173, 3.764, -4.877], [4.346, 0.0, -4.877], [6.519, 3.764, -4.877], [0.0, 0.0, -2.212], [2.173, 3.764, -2.212], [4.346, 0.0, -2.212], [6.519, 3.764, -2.212], [6.519, 1.255, -1.332], [8.692, 5.018, -1.332], [2.173, 1.255, -1.332], [4.346, 5.018, -1.332], [6.519, 1.255, 1.332], [8.692, 5.018, 1.332], [2.173, 1.255, 1.332], [4.346, 5.018, 1.332], [0.0, 0.0, 2.212], [2.173, 3.764, 2.212], [4.346, 0.0, 2.212], [6.519, 3.764, 2.212], [0.0, 0.0, 4.877], [2.173, 3.764, 4.877], [4.346, 0.0, 4.877], [6.519, 3.764, 4.877], [6.519, 1.255, 5.757], [8.692, 5.018, 5.757], [2.173, 1.255, 5.757], [4.346, 5.018, 5.757], [6.652, 1.222, 8.428], [8.704, 4.978, 8.413], [2.127, 1.101, 8.428], [4.287, 5.093, 8.433], [8.702, -0.031, 9.419], [6.487, 3.798, 9.276], [2.148, 3.651, 9.281], [8.791, 7.486, 9.289], [6.442, 4.213, 11.882], [10.529, 3.358, 11.886], [9.218, 7.288, 11.89], [6.411, 6.893, 12.355], [11.57, 5.969, 12.354], [8.188, 2.038, 12.373], [4.389, 2.43, 12.43], [4.392, 7.439, 13.912], [7.762, 3.912, 14.365], [6.078, 5.645, 14.394], [10.687, 6.879, 14.394], [9.457, 2.254, 14.406], [3.043, 2.803, 14.431], [5.395, 3.394, 14.436], [4.736, 1.062, 14.431], [3.738, 5.134, 14.46], [7.073, 1.624, 14.475], [10.102, 4.587, 14.396], [2.377, 0.494, 14.462], [8.354, 6.272, 14.393], [8.427, 1.242, 16.338], [5.061, 4.733, 16.421], [12.085, 6.501, 16.327], [7.401, 5.295, 16.369], [6.741, 3.002, 16.392], [9.085, 3.589, 16.367], [5.7, 7.043, 16.325], [6.057, 0.682, 16.422], [2.718, 4.161, 16.394], [2.059, 1.843, 16.425], [3.721, 0.096, 16.394], [9.726, 5.902, 16.373], [4.392, 2.419, 16.398], [3.723, 5.125, 18.456], [6.074, 5.708, 18.466], [8.407, 6.276, 18.484], [2.384, 0.485, 18.457], [10.748, 6.85, 18.469], [4.725, 1.069, 18.502], [3.061, 2.808, 18.505], [4.393, 7.435, 18.493], [7.074, 1.648, 18.455], [5.397, 3.38, 18.498], [9.401, 2.23, 18.465], [7.74, 3.966, 18.488], [10.077, 4.543, 18.488], [12.081, 6.472, 20.472], [5.729, 7.05, 20.478], [3.716, 0.098, 20.475], [2.049, 1.838, 20.472], [6.066, 0.681, 20.47], [4.393, 2.419, 20.49], [2.722, 4.16, 20.483], [8.407, 1.26, 20.467], [6.735, 2.993, 20.476], [5.058, 4.739, 20.467], [9.075, 3.576, 20.482], [7.399, 5.31, 20.478], [9.74, 5.897, 20.479], [3.732, 5.12, 22.579], [6.072, 5.7, 22.568], [8.413, 6.28, 22.578], [2.394, 0.496, 22.568], [10.754, 6.855, 22.579], [4.733, 1.066, 22.563], [3.058, 2.808, 22.584], [4.396, 7.44, 22.561], [7.077, 1.649, 22.564], [5.404, 3.391, 22.569], [9.413, 2.229, 22.576], [7.746, 3.969, 22.583], [10.084, 4.544, 22.572], [12.091, 6.478, 24.582], [5.736, 7.053, 24.525], [3.724, 0.102, 24.572], [2.058, 1.837, 24.588], [6.066, 0.683, 24.544], [4.399, 2.424, 24.553], [2.716, 4.164, 24.581], [8.414, 1.262, 24.578], [6.74, 2.996, 24.555], [5.064, 4.741, 24.58], [9.084, 3.583, 24.568], [7.401, 5.316, 24.588], [9.749, 5.888, 24.584]]}}], "notes_on_the_results": {"notes": ["in cells 1 and 2 the two interfaces together are rich in the semiconductor's anions, as the search could choose among a face's endings and add atoms; a real contact with fewer to draw on could have another barrier", "at electron barriers under 0.16 eV the Fermi level is inside r²SCAN's own conduction band, whose electrons may hold the barrier up", "the search could add or remove atoms at the chemical potentials given, as if from a reservoir, and the interface energy includes what that gained; had the two crystals been their only source, with pure elements left over, the same cells would give 1.74 J/m², or less if those elements reacted in turn", "the calculated gap is 0.2 to 0.4 eV narrower than the measured one", "the learned potential has no spin; in r²SCAN the moments were started parallel, and some may have turned over; no other start was tried, though another order may lie lower, and the real crystal may be antiferromagnetic or nonmagnetic"]}, "run_times": ["structure search with the learned potential PET-MAD, 2 runs (117 to 164 atoms): 952 to 1,117 s each on 16 vCPUs (AMD EPYC).", "r²SCAN relaxation in our DFT code, 2 runs (117 to 164 atoms): 1,158 to 4,081 s each on 16 vCPUs (AMD EPYC).", "r²SCAN single point in our DFT code (117 atoms): 7,260 s on 60 vCPUs (Intel Xeon).", "r²SCAN single point in our DFT code (164 atoms): 599 s on 60 vCPUs (AMD EPYC).", "r²SCAN relaxation of the bulk contact, strained and unstrained, in our DFT code, 2 runs (2 atoms): 13 to 16 s each on 4 vCPUs (AMD EPYC)."]}